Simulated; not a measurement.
{"formula": "Ba3CeCrS6", "space_group": "R-3c", "property": "magnetic ground state among collinear orders", "method": {"name": "r²SCAN+rVV10", "program": "dft", "known_error": "On compounds of Ce, Yb and the actinides in our tests, it told rightly whether a magnet has a net moment or is an antiferromagnet in 29 of 41, and gave moments to 30 of 43 that have no magnetic order. Its competing phases and elements may have used any of our builds. Put on one zero, their energies agreed within 0.13 meV per atom in nine of ten, but about one magnetic run in fifty ended in another state."}, "notes": ["The moments are spins alone, and a site's is that within a sphere whose radius is about 0.4 of its atom's shortest bond.", "r²SCAN leaves the 4f electron of trivalent Ce at the Fermi level, which can make an insulator a metal. A partly filled 4f shell has several states in r²SCAN, and a calculation can end in one that is up to 0.1 eV per atom above the lowest.", "Beside the open 4f shell of trivalent Ce, Eu or Yb, the gap in r²SCAN+rVV10 usually opens at the 4f levels, and was 4 to 8 times too narrow in our tests on five oxides.", "The moment on Ce is the spin alone, without the orbital moment, which opposes the spin and is usually larger."], "caution": "Some of these results are doubtful; see the notes after them.", "structure": {"cell": {"a": 11.965, "c": 13.836}, "sites": [["Ba", "18e", 0.3737, 0, 0.25], ["Ce", "6a", 0, 0, 0.25], ["Cr", "6b", 0, 0, 0], ["S", "36f", 0.0233, 0.1773, 0.3933]], "relaxed_in": "r²SCAN+rVV10", "starting_structure": "a guess, made by putting other elements into another crystal's structure, and relaxing or resizing it with learned potentials"}, "values": {"magnetic_order": "ferrimagnetic", "kind_of_order_is_decided_in_this_method": false, "net_moment_μB_per_formula_unit": 1.0, "magnetisation_T": 0.041, "site_moments_μB": {"Ce": 0.97, "Cr": [2.78, -2.78]}}, "ground_state": {"method": "r²SCAN+rVV10", "program": "dft", "energy_above_hull_meV_per_atom": 0}, "notes_on_the_results": {"notes": ["By their coarse meshes of k-points, the list's energies can be several meV off.", "The magnetic order is undecided, since the lowest states are too close to rank with confidence. One of them has opposed spins and no net moment, and the values are for another. Cr spins are opposed in all of the Cr–Cr pairs at 6.92 Å and in all at 7.28 Å.", "No state is clearly lower than this one, of those found from nine collinear starts. The list's distances and energies, per Ce or Cr atom, are from rougher runs with fewer k-points, on the structure relaxed from parallel spins. With the full k-points, and relaxed only where that promised a gain, this state lies 0.2 meV per Ce or Cr atom below the state that parallel spins led to. Relaxing this order promised next to no gain, so its structure is the one to which the parallel start relaxed. Some spins of a parallel start turned over by themselves, so there is no relaxed parallel state to compare with. The gap depends on the order: in r²SCAN+rVV10 and on the same k-points, another state, with opposed spins and no net moment, has a gap that is 0.08 eV wider. The list leaves out further states, from −42 up."]}}